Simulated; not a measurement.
{"formula": "Ti2SbP", "space_group": "P6_3/mmc", "property": "orbital make-up of the electronic states", "method": {"name": "r²SCAN, with Löwdin's projections of the states", "program": "our DFT code", "known_error": "In our tests on 61 crystals, our DFT code and VASP agreed within 0.05 eV on a centre and 1 point on a share nine times in ten, but another choice of orbitals often changes a share by 10 to 60% of itself, and typically moves a centre by 0.1 eV, or by 0.3 for an early metal's d and 0.7 for a metal's p."}, "notes": ["Our DFT code projects the states on free atoms' orbitals, made orthogonal by Löwdin's method, and our own script averages over energy, so counts and shares are approximate.", "A shell's centre is the mean energy of the middle 80% of its filled states, over all its element's atoms, and its marks are the means around their 10% and 90% points. Its count includes its share of the bonds, so a formally empty shell has one too.", "Energies are from the Fermi level, and states are counted down to −17 eV. A shell may have gaps between its marks, so its centre is a mean and needn't be a level. Weight in a distant band can pull a mark far out, and the centre too.", "Densities of states are of both spins, and are converged to about 5%, except beside narrow peaks and in dips. Those at the Fermi level are averaged over about 0.1 eV, so beside a steep edge they take in its tail.", "The rest of the states lies in shells that aren't named, such as most elements' outer s, or in no orbital, as between the atoms. Most metals' empty p shells aren't projected on, so their neighbours' counts and shares take in part of that weight.", "These states are calculated without spin–orbit coupling, which would split Sb 5p."], "structure": {"cell": {"a": 3.64, "c": 12.565}, "sites": [["Ti", "4f", "1/3", "2/3", 0.6006], ["Sb", "2c", "1/3", "2/3", 0.25], ["P", "2a", 0, 0, 0]], "relaxed_in": "r²SCAN", "starting_structure": "a calculated one from the Materials Project"}, "values": {"filled_shells": {"Ti 3d": {"electrons_per_atom": 3.0, "centre_eV": -2.22, "lower_mark_eV": -6.0, "upper_mark_eV": -0.4}, "Sb 5s": {"electrons_per_atom": 1.6, "centre_eV": -9.7, "lower_mark_eV": -10.8, "upper_mark_eV": -7.2}, "Sb 5p": {"electrons_per_atom": 3.7, "centre_eV": -3.03, "lower_mark_eV": -5.4, "upper_mark_eV": -1.0}, "P 3p": {"electrons_per_atom": 3.9, "centre_eV": -4.03, "lower_mark_eV": -5.5, "upper_mark_eV": -2.7}}, "states_at_the_fermi_level_per_eV_per_atom": 0.35, "mean_states_per_eV_per_atom_in_ranges_from_the_fermi_level": {"−1.5 to 0 eV": 0.54, "−0.3 to 0 eV": 0.44, "0 to 0.3 eV": 0.33, "0 to 1.5 eV": 0.79}, "shares_at_the_fermi_level_percent": {"Ti 3d": 89, "Sb 5p": 4, "P 3p": 2, "Sb 5s": 1, "the rest": 5}, "states_at_the_fermi_level_per_eV_per_atom_of_its_element": {"Ti 3d": 0.62, "Sb 5s": 0.008, "Sb 5p": 0.051, "P 3p": 0.024}}, "ground_state": {"method": "r²SCAN", "program": "our DFT code", "energy_above_hull_meV_per_atom": 0, "magnetic_order": "none"}, "notes_on_the_results": {"notes": ["Within 1.5 eV of the Fermi level the density of states, per eV and atom and averaged over about 0.1 eV, is highest (1.95) at the upper end of that range. Within 1.5 eV of the Fermi level it is lowest (0.31) at +0.05 eV."]}, "run_times": {"this_property": ["Our DFT code, r²SCAN single point with density of states (8 atoms, 363 k-points, 2,646-point k-mesh for the density of states): 15 s on 4 vCPUs (AMD EPYC)."]}}